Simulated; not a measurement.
{"formula": "NbS2Cl2", "space_group": "C2/m", "property": "spin–orbit splittings at the band edges", "method": {"name": "r²SCAN with spin–orbit coupling", "program": "dft", "known_error": "In our tests on 11 semiconductors with no atom heavier than tellurium, r²SCAN's split-off energies were typically 5% under the measured ones (in Carrier and Wei, arXiv:cond-mat/0403409), while its gaps are usually too narrow, and its spin splittings have had only one test against measurement (Sakano et al., arXiv:1205.3005)."}, "notes": ["The bands, and so the gap, were made self-consistent with spin–orbit coupling, with no atom moved.", "The crystal has an inversion, which with time reversal keeps every level twofold, so no band's spins are split.", "Coordinates of k are in the reciprocal axes of the conventional cell.", "The remaining notes are on the crystal's structure and ground state.", "The gap in r²SCAN+rVV10 is typically 20 to 30% too narrow, by our tests."], "values": {"r²SCAN_gap_without_the_coupling_eV": 1.65, "r²SCAN_gap_with_the_coupling_eV": 1.65, "valence_top_at": "zone-boundary point k = (0, 1, 0.5)", "conduction_bottom_at": "zone-boundary point k = (0, 1, 0.5)", "valence_spin_splitting_meV": 0, "valence_spin_splitting_coefficient_α_eV_Å": 0, "conduction_spin_splitting_meV": 0, "conduction_spin_splitting_coefficient_α_eV_Å": 0}, "measured": ["Measured: band gap 1.89 eV (single crystal, 298 K, indirect, optical absorption)."], "structure": {"cell": {"a": 6.258, "b": 11.107, "c": 6.666, "beta": 110.84}, "sites": [["Nb", "4g", 0, 0.129, 0], ["S", "4i", 0.1513, 0, 0.326], ["S", "4i", 0.3448, 0, 0.1413], ["Cl", "8j", 0.2235, 0.2075, 0.769]], "relaxed_in": "r²SCAN+rVV10", "starting_structure": "a measured one from the Crystallography Open Database"}, "ground_state": {"method": "r²SCAN+rVV10", "program": "dft", "energy_above_hull_meV_per_atom": 0, "magnetic_order": "none"}, "notes_on_the_results": {"notes": ["Without the coupling, neither edge is a threefold level that lies clear of the other bands, so no split-off energy is given."]}, "run_times": {"this_property": ["r²SCAN single point, 2 runs (10 atoms): 6 s (45 k-points) and 11 s (180 k-points) on 4 vCPUs (AMD EPYC).", "r²SCAN single point with band energies (10 atoms, 45 k-points, bands at 97 k-points): 5 s on 16 vCPUs (AMD EPYC).", "r²SCAN single point with band energies, 2 runs (10 atoms, 45 k-points): 13 s (bands at 22 k-points) and 15 s (bands at 28 k-points) on 4 vCPUs (AMD EPYC).", "r²SCAN+SOC single point with band energies (10 atoms, 45 k-points, with a search for the band edges over many further k-points): 11 s on 16 vCPUs (AMD EPYC).", "Together these used 7.3 vCPU-minutes."]}}